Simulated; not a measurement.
{"formula": "Ca3Pd4In4", "space_group": "Immm", "property": "relaxed structure and formation energy", "method": {"name": "r²SCAN", "program": "dft", "known_error": "On alloys and other crystals with few anions or none in our tests, it missed measured formation enthalpies by 0.05 eV per atom and volumes by 1.5% on average. Its competing phases and elements may have used any of our builds. Put on one zero, their energies agreed within 0.13 meV per atom in nine of ten, but about one magnetic run in fifty ended in another state."}, "notes": ["A learned potential took the relaxation's first steps, and DFT finished it. No distortion of lower symmetry was looked for, except any that an order of spins or orbitals brings, so the crystal may be unstable against one.", "The hull is built from a list of measured and predicted phases of these elements, in the same method. Most of those were relaxed by a learned potential and then loosely by DFT, which in a few left the potential's cell as it was.", "In our tests the cohesive energies of 22 transition metals missed by 0.4 eV per atom on average, and a compound carries its elements' errors in proportion.", "The states at the Fermi level are averaged over about 0.1 eV.", "A label such as Ca1 counts that element's sites, in the structure's order.", "The formation energy is relative to fcc Ca, fcc Pd (ferromagnetic in r²SCAN, unlike the real metal; the moments lower that metal by about 10 meV per Pd atom) and tetragonal In.", "Our list of phases has no other structure of this formula, so none was compared."], "values": {"formation_energy_eV_per_atom": -0.71, "energy_above_hull_meV_per_atom": 36, "cohesive_energy_eV_per_atom": 3.64, "band_gap_eV": 0.0, "states_at_fermi_level_per_eV_per_atom": 0.43, "unenhanced_sommerfeld_coefficient_mJ_per_K2_per_mol_of_atoms": 1.02, "density_g_per_cm3": 6.79, "volume_Å3_per_atom": 22.35, "magnetic_order": "none", "dimensions_of_bonding": 3, "is_polar": false, "nearest_neighbours_Å": {"Pd–In": 2.68, "Ca–Pd": 3.11}, "neighbours": {"Ca1": "6 Pd (2 at 3.25 and 4 at 3.27 Å) and 8 In at 3.65 Å", "Ca2": "6 Pd (4 at 3.11 and 2 at 3.19 Å), 6 In (4 at 3.27 and 2 at 3.47 Å) and 1 Ca at 3.50 Å", "Pd1": "2 In at 2.68 Å, 1 Pd at 2.86 Å and 6 Ca (4 at 3.11 and 2 at 3.27 Å)", "Pd2": "6 In (4 at 2.74 and 2 at 2.85 Å) and 3 Ca (2 at 3.19 and 1 at 3.25 Å)", "In": "4 Pd (1 at 2.68, 2 at 2.74 and 1 at 2.85 Å), 3 In (1 at 3.11 and 2 at 3.26 Å) and 5 Ca (2 at 3.27, 1 at 3.47 and 2 at 3.65 Å)"}, "lowest_mixture_of_other_formulas": [{"formula": "CaPdIn", "space_group": "Pnma", "share_of_atoms": 0.545, "formation_energy_eV_per_atom": -0.771, "structure_is_from": "the Materials Project"}, {"formula": "CaPd3In2", "space_group": "P6mm", "share_of_atoms": 0.273, "formation_energy_eV_per_atom": -0.715, "structure_is_from": "our own calculations"}, {"formula": "CaPdIn2", "space_group": "Cmcm", "share_of_atoms": 0.182, "formation_energy_eV_per_atom": -0.715, "structure_is_from": "the Materials Project"}], "energy_above_that_mixture_meV_per_atom": 36}, "structure": {"cell": {"a": 4.268, "b": 7.819, "c": 14.733}, "sites": [["Ca", "2a", 0, 0, 0], ["Ca", "4j", 0.5, 0, 0.3812], ["Pd", "4h", 0, 0.1829, 0.5], ["Pd", "4i", 0, 0, 0.2203], ["In", "8l", 0, 0.301, 0.329]], "relaxed_in": "r²SCAN", "before_relaxation": {"source": "a calculated one from the Alexandria database", "space_group": "Immm", "cell": {"a": 4.304, "b": 7.897, "c": 14.818}, "sites": [["Ca", "2a", 0, 0, 0], ["Ca", "4j", 0.5, 0, 0.3812], ["Pd", "4h", 0, 0.1822, 0.5], ["Pd", "4i", 0, 0, 0.2212], ["In", "8l", 0, 0.3011, 0.3291]]}}, "notes_on_the_results": {"notes": ["The relaxed crystal is itself among the listed phases, one from Alexandria.", "No lower state came from starting with parallel spins."]}, "run_times": {"relaxation_and_ground_state": ["The learned potential PET-MAD, first guess at the structure, which DFT may not use (11 atoms): 10 s on 4 vCPUs (AMD EPYC).", "r²SCAN single point, 5 runs (11 atoms): from 10 s (135 k-points, light settings) to 28 s (384 k-points) on 4 vCPUs (AMD EPYC), summing to 89 s.", "r²SCAN relaxation, 2 runs (11 atoms): 7 s (160 k-points, 5 steps) and 13 s (384 k-points, 4 steps) on 16 vCPUs (AMD EPYC).", "r²SCAN single point with band energies (11 atoms, 192 k-points, bands at 176 k-points): 18 s on 16 vCPUs (AMD EPYC).", "Together these used 17 vCPU-minutes."]}}